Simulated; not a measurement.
{"formula": "ZnHfCl6", "space_group": "P-31c", "property": "refractive index and optical absorption", "method": {"name": "r²SCAN+rVV10 by independent particles, moved to HSE06's gap, without excitons, local fields, phonons or spin–orbit coupling", "program": "dft", "known_error": "In our tests on 54 crystals with direct gaps over 1.2 eV, it missed the refractive index measured below the gap by 3% on average, while Abbe numbers were about a quarter too high, and absorption near the edge was often only half the measured."}, "notes": ["Local fields would lower the index and the absorption most for light polarised perpendicular to its layers. In our tests on four layered semiconductors, that index less the one within the layers was 0.2 to 0.6 too high, so a large birefringence may be half the real one, and a small one many times too small or of the wrong sign.", "The onsets rest on HSE06's gap, which is too narrow in such halides, and leave out excitons, which lower a real edge and so take back part of that error. In our tests on five, that gap lay from 1.5 eV under the measured edge of absorption to 0.3 above it.", "The remaining notes are on the crystal's structure and ground state.", "The gap of a halide in r²SCAN+rVV10 is typically 25 to 35% too narrow, by our tests."], "values": {"refractive_index_at_long_wavelengths": 1.88, "electronic_permittivity": 3.54, "refractive_index_at_589_nm": 1.92, "refractive_index_at_589_nm_by_polarisation": {"across c": 1.94, "along c": 1.89}, "birefringence_at_long_wavelengths": 0.038, "birefringence_at_589_nm": 0.044, "abbe_number": 31, "onset_of_direct_absorption_at_1_per_μm_eV": 5.16, "onset_above_band_gap_eV": 0.05, "onset_of_direct_absorption_at_10_per_μm_eV": 5.32, "direct_absorption_at_589_nm_per_μm": 0, "efficiency_of_an_ideal_solar_cell_0.5_μm_thick_by_direct_absorption_percent": 0.0}, "structure": {"cell": {"a": 6.222, "c": 11.717}, "sites": [["Zn", "2a", 0, 0, 0.25], ["Hf", "2c", "1/3", "2/3", 0.25], ["Cl", "12i", 0.0202, 0.3338, 0.1301]], "relaxed_in": "r²SCAN+rVV10", "starting_structure": "a calculated one, made by putting other elements into a structure from the Materials Project or the Crystallography Open Database and relaxing it with the learned potential PET-OMat"}, "ground_state": {"method": "r²SCAN+rVV10", "program": "dft", "energy_above_hull_meV_per_atom": 0, "magnetic_order": "none"}, "notes_on_the_results": {"notes": ["Every transition is moved up by 0.96 eV, which makes the least direct gap 5.14 eV, as in HSE06. The band gap in HSE06 is 5.11 eV, and without phonons nothing is absorbed between the two.", "The transition across r²SCAN+rVV10's least direct gap, at Γ, is weak: its Kane energy 2|p|²/m is 0.82 eV, as a mean over polarisations (1.2 across c and 0.00 along c). That is summed over the 2 transitions within about 0.03 eV of the lowest. The first transition at that point whose mean Kane energy is 1 eV or more lies 0.39 eV higher.", "Some polarisation reaches 1 per μm at 5.15 eV, and at 5.24 eV all of them do, a spread of 0.09 eV. By axis, it is first reached at 5.15 eV across c and 5.24 eV along c.", "Up to 12 eV, the mean ε₂, smoothed by 0.1 eV, has peaks of 5.8 at 5.9 eV, 4.3 at 8.7 eV and 6.1 at 10.1 eV."]}, "run_times": {"this_property": ["HSE06 single point with band energies (16 atoms, 18 k-points, bands at 4 k-points): 28 s on 16 vCPUs (Intel Xeon).", "r²SCAN+rVV10 single point with independent-particle optics (16 atoms, 48 k-points, 162 bands, k·p interpolation between the k-points): 98 s on 4 vCPUs (Intel Xeon).", "r²SCAN+rVV10 single point with independent-particle optics (16 atoms, 48 k-points, 1 k-point for the optics, 47 empty bands): 41 s on 4 vCPUs (Intel Xeon).", "Together these used 17 vCPU-minutes."]}}